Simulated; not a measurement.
{"formula": "Li3CeBi2S6", "space_group": "C2/m", "property": "effective masses", "method": {"name": "r²SCAN without spin–orbit coupling or phonons, as the bare bands' conductivity masses, averaged over each edge's carriers at 300 K", "program": "The DFT code and BoltzTraP2 26.3.1", "known_error": "We have no test on magnets or on bands as narrow as its holes', whose masses depend strongly on the functional, and whose real carriers often hop as small polarons."}, "notes": ["A carrier's mass is the harmonic mean over directions.", "The distance to the next band is the least at one k-point, among the states within 0.1 eV of the edge.", "A density-of-states mass is that of one band with both spins which would hold as many carriers.", "Spin–orbit coupling on its heavy atoms can change the masses markedly.", "The moments are held in their order, which a real crystal may have lost at 300 K. Another order, even of nearly the same energy, can halve or double a heavy mass.", "Values are capped at 50 mₑ. A heavier mass is only rough, and the interpolation's noise can make it far too light.", "Coordinates of k are in the reciprocal axes of the conventional cell.", "The remaining notes are on the crystal's structure and ground state.", "r²SCAN leaves the 4f electron of trivalent Ce at the Fermi level, which can make an insulator a metal. A partly filled 4f shell has several states in r²SCAN, and a calculation can end in one that is up to 0.1 eV per atom above the lowest.", "The ground state leaves out spin–orbit coupling, which may narrow or close its gap.", "r²SCAN can choose the wrong magnetic order, or give one to a crystal that really has none."], "caution": "Some of these results are doubtful; see the notes after them.", "structure": {"cell": {"a": 6.942, "b": 12.079, "c": 6.677, "beta": 109.67}, "sites": [["Li", "2a", 0, 0, 0], ["Li", "4g", 0, 0.3149, 0], ["Ce", "2d", 0, 0.5, 0.5], ["Bi", "4h", 0, 0.1649, 0.5], ["S", "4i", 0.2449, 0, 0.7582], ["S", "8j", 0.2472, 0.1679, 0.2405]], "relaxed_in": "r²SCAN", "starting_structure": "a calculated one from the Alexandria database"}, "values": {"electron_mass_mₑ": 1.4, "electron_masses_by_direction_mₑ": {"at 2° from a": 1.1, "along b": 1.5, "at 2° from the normal to the ab plane": 1.9}, "electron_density_of_states_mass_mₑ": 1.4, "effective_density_of_conduction_states_at_300_K_per_cm3": 4e+19, "conduction_bottom_at": "zone-boundary point k = (0.5, 0.5, −0.5)", "distance_to_the_next_conduction_band_of_its_spin_eV": 0.12, "distance_to_the_conduction_bottom_of_the_other_spin_eV": 0.22, "hole_mass_mₑ": "over 50", "hole_masses_by_direction_mₑ": {"at 4° from [101]": "over 50", "at 7° from [10−1]": "over 50", "along b": "over 50"}, "hole_density_of_states_mass_mₑ": 24, "effective_density_of_valence_states_at_300_K_per_cm3": 2.9e+21, "valence_top_at": "zone-boundary point k = (0.5, 0.5, 0)", "distance_to_the_next_valence_band_of_its_spin_eV": 1.27, "distance_to_the_valence_top_of_the_other_spin_eV": 1.28}, "ground_state": {"method": "r²SCAN", "program": "dft", "energy_above_hull_meV_per_atom": 8, "magnetic_order": "ferromagnetic", "kind_of_order_is_decided_in_this_method": false}, "notes_on_the_results": {"notes": ["Holes, whose edge lies at the zone-boundary point k = (0.5, 0.5, 0): 660 mₑ at 4° from [101], 1000 at 7° from [10−1] and 1700 along b, with a harmonic mean of 960. Their density-of-states mass, that of one band with both spins which would hold as many carriers as all their valleys do, is 23.9 mₑ. At the edge's own wavevector, the next band of its spin lies 1.45 eV lower. Among the states within 0.1 eV of the edge, that vertical distance falls to about 1.27 eV. The other spin's edge lies about 1.28 eV lower.", "HSE06 puts the conduction bottom near k = (0.01, 0, 0.08), so the electrons' masses may differ from these.", "HSE06 puts the valence top at zone-boundary point k = (0, 1, 0), so the holes' masses may differ from these.", "The gap of these bands, 0.90 eV, is well under HSE06's, 2.74, so their edges may be other states than the real ones, or have other shapes.", "The conduction band may be cerium's 4f, which r²SCAN misplaces.", "The remaining notes are on the crystal's structure and ground state.", "The magnetic order is undecided, since the lowest states are too close to rank with confidence.", "The magnetic order is in doubt, since the runs that ranked the orders may have filled the orbitals differently.", "Beside the open 4f shell of trivalent Ce, the gap in r²SCAN usually opens at the 4f levels, and one of this size was typically a third of HSE06's in our tests."]}, "run_times": {"this_property": ["r²SCAN single point with band energies, 5 runs (12 atoms, 135 k-points, spin-polarised): from 88 s (bands at 271 k-points) to 2.8 min (bands at 320 k-points) on 16 vCPUs, summing to 9.8 min.", "BoltzTraP2, band interpolation and Boltzmann transport (12 atoms, 6 bands, 599 irreducible k-points): 7 s on 4 vCPUs (AMD EPYC).", "Together these used 2.6 vCPU-hours."]}}